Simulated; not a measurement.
{"fragment": "Mo((CH3)3CN)(N(CH3)2)2", "formula": "MoC8H21N3", "face": "Mo(111)", "about": "Part of a network of reactions for the thermal atomic layer deposition of Mo on itself. The slab was cut from the crystal at rev-vdW-DF2's lattice (a = 3.149 Å), and is 9.7 Å thick, with its lowest 50% of atoms held. In rev-vdW-DF2 its surface energy is 8% above that of the lowest face that was tried, (110). In rev-vdW-DF2's tests of this slab with Cl, CO and an adatom, a finer k-mesh than the energies' moved an energy of adsorption by up to 0.03 eV (1.5%), a wider cell (where the site was the same) by 0.010 eV (0.6%), and more held layers by 0.06 eV (3.7%), where the percentages are of those energies' mean size.", "method": "Plane-wave PAW DFT. rev-vdW-DF2 made the structures and vibrations, from starts that learned potentials proposed, and r²SCAN+rVV10, optB88-vdW and RPBE are single points on those structures. optB88-vdW is close kin to rev-vdW-DF2, so their agreement shows little, and RPBE has no dispersion, so it binds large fragments too weakly. A star marks what is adsorbed. Each fragment is alone in its cell on a clean face, where a film that grows is crowded and rough. Energies are electronic, with no zero-point energy unless they say so. The slab is Mo108, with its lowest 54 atoms held, in a cell of 1.55 nm² by 27.5 Å, with a dipole correction. Its k-mesh is 2×2 shifted for structures and 2×2 shifted for energies, which are extrapolated from a Gaussian smearing of 0.2 eV. Each energy had a search for lower electronic states. rev-vdW-DF2's also tested for a magnet, and the other methods have spin only where it found one. Free molecules and solids were relaxed in rev-vdW-DF2 too, in cells and meshes of their own, and each method has one cutoff for them and the slab. Atoms count as bonded within 1.22 times the sum of their covalent radii plus 0.1 Å, and hollows of different stacking aren't told apart. Wavenumbers are with the slab held still, so by the reduced mass the stretch of a bond to one of its atoms is too low, by up to about half where that atom is much the lighter.", "search": "The learned potential PET-MAD relaxed 112 starts, which were made by docking it at random sites. It then tried 96 changes to the lowest. Another learned potential relaxed 144 more starts. DFT relaxed 4 of the proposed structures.", "known_errors": ["Against 9 binding energies of H, O and small molecules on Ru, Rh and Ir, derived from measurements, the mean absolute error was 0.33 eV (29% of the mean size) in rev-vdW-DF2, 0.49 (43%) in r²SCAN+rVV10, 0.33 (29%) in optB88-vdW and 0.29 (25%) in RPBE. In rev-vdW-DF2, all of them were too strong. RPBE's error is mostly that of NH₃ and two alkanes, which it binds too weakly or not at all. In rev-vdW-DF2, 7 differences between them of over 0.2 eV (0.61 on average) were 25% off, and 100% had the right sign. So rev-vdW-DF2 missed our pass mark (0.2 eV and 25%, with differences under 50% off and 85% right in sign). Trends between faces are barely tested. No measured case had a halogen, a precursor or a large ligand, or was on Mo or a compound.", "In all 26 whole reactions that were checked against tabulated enthalpies (of metal halides, carbonyls and RuO₄), all four methods put the way from the gaseous precursor to the film too far uphill, by a mean 1.6 to 1.9 eV a molecule (47% to 57% of the mean size). Their spread doesn't show this error, and how it's shared among the steps is unknown.", "A random 75 early fragments were searched again, about three times as hard and from another seed. In rev-vdW-DF2 that found a state over 0.1 eV lower (3% of a mean formation energy) in 6 of them, by at most 0.8 eV. The larger ones among them had had about 50 to 65 starts on PET-MAD, where later ones have 112."], "first_starts_that_became_something_else_on_PET-MAD": {"Mo((CH3)3CN)(N(CH3)2)* + N(CH3)2*": 5}, "formation_energy_eV": {"reaction": "Mo(solid) + 8 CH4(g) + 3 NH3(g) → Mo((CH3)3CN)(N(CH3)2)2* + 10 H2(g)", "rev-vdW-DF2": 2.65, "r²SCAN+rVV10": 3.2, "optB88-vdW": 2.34, "RPBE": 6.59, "range": "4.25 eV, 115% of their mean size (0.86 eV without RPBE)", "signs": "agree"}, "in_rev-vdW-DF2": {"bonded": "Mo to 7 Mo; N to 1 Mo (×3)", "bonds_to_the_slab_Å": {"Mo1–Mo(s)": [2.65, 2.67, 2.73, 2.73, 3.16, 3.16, 3.16], "N15–Mo(s)": [1.97], "N20–Mo(s)": [2.14], "N29–Mo(s)": [2.14]}, "own_bonds_Å": {"C2–C6": 1.54, "C6–C7": 1.53, "C6–C11": 1.54, "Mo1–N15": 2.0, "C6–N15": 1.48, "Mo1–N20": 2.22, "C16–N20": 1.48, "N20–C21": 1.47, "Mo1–N29": 2.21, "C25–N29": 1.48, "N29–C30": 1.47}, "bader_charge_e": -0.8, "bader_charges_e": {"Mo1": 1.01, "C2": 0.02, "C6": 0.36, "C7": 0.03, "C11": 0.02, "N15": -1.13, "C16": 0.29, "N20": -1.1, "C21": 0.3, "C25": 0.29, "N29": -1.1, "C30": 0.3}, "work_function_eV": {"clean": 4.27, "with_it": 3.69}, "d_band_centre_of_the_bonded_atoms_when_clean_eV": -0.17, "largest_move_of_a_slab_atom_Å": 0.23, "wavenumbers_cm-1": "49 57 65 72 76 110 129 135 143 164 181 184 191 195 215 217 232 242 243 248 257 267 278 280 298 307 364 379 395 412 474 482 489 500 574 771 885 887 891 894 923 946 998 1000 1007 1010 1056 1059 1093 1095 1110 1115 1152 1178 1186 1189 1197 1334 1336 1364 1370 1373 1391 1395 1402 1409 1412 1417 1418 1421 1421 1428 1433 1440 1443 1447 1448 1452 2876 2878 2880 2882 2918 2922 2924 2926 2929 2931 2959 2984 2990 2991 2993 3012 3014 3016 3025 3028 3054", "poses_and_their_eV_above_it_on_the_structures_mesh": [["Mo to 7 Mo; N to 1 Mo (×3)", 0.0], ["Mo to 7 Mo; N to 2 Mo; N to 1 Mo (×2); C to 1 Mo", 0.17]], "structure_Å": "Mo1 0.00 0.00 1.15; C2 -3.60 0.63 3.39; H3 -4.21 0.96 2.53; H4 -3.54 -0.47 3.35; H5 -4.11 0.92 4.32; C6 -2.19 1.26 3.33; C7 -1.37 0.79 4.54; H8 -1.24 -0.30 4.53; H9 -1.88 1.07 5.47; H10 -0.37 1.25 4.54; C11 -2.35 2.80 3.39; H12 -2.96 3.15 2.54; H13 -2.85 3.09 4.33; H14 -1.37 3.30 3.34; N15 -1.54 0.89 2.06; C16 -1.34 -2.39 2.80; H17 -2.19 -1.89 2.30; H18 -1.47 -3.48 2.70; H19 -1.37 -2.14 3.88; N20 -0.07 -1.95 2.20; C21 1.03 -2.50 3.02; H22 1.05 -2.03 4.02; H23 0.89 -3.59 3.16; H24 1.99 -2.35 2.52; C25 1.40 2.35 2.81; H26 1.19 2.24 3.89; H27 0.55 2.83 2.32; H28 2.29 3.00 2.71; N29 1.66 1.02 2.21; C30 2.69 0.35 3.01; H31 3.56 1.01 3.15; H32 2.29 0.09 4.01; H33 3.04 -0.56 2.51; Mo(s) 0.02 -0.01 -1.52; Mo(s) -2.21 -1.30 -0.70; Mo(s) 2.24 -1.29 -0.68; Mo(s) 0.02 2.56 -0.70; Mo(s) 2.23 1.24 0.16; Mo(s) 0.04 -2.55 0.16; Mo(s) -2.15 1.24 0.22"}, "run_times": ["a search for a fragment's poses with the learned potential PET-MAD (141 atoms): 1,473 s on 16 vCPUs (Intel Xeon).", "relaxations with a learned potential, and not DFT (141 atoms): 44 s on one shared H100.", "rev-vdW-DF2 relaxation of a slab, 5 runs (108 to 141 atoms): 110 to 1,229 s each on 16 vCPUs (AMD EPYC, Intel Xeon).", "rev-vdW-DF2 single point on a slab, with a search for lower electronic states, 3 runs (108 to 141 atoms): 54 to 1,705 s each on 16 vCPUs (AMD EPYC, Intel Xeon).", "r²SCAN+rVV10 single point on a slab, with a search for lower electronic states, 2 runs (108 to 141 atoms): 311 to 330 s each on 16 vCPUs (AMD EPYC, Intel Xeon).", "optB88-vdW single point on a slab, with a search for lower electronic states, 2 runs (108 to 141 atoms): 64 to 82 s each on 16 vCPUs (AMD EPYC).", "RPBE single point on a slab, with a search for lower electronic states, 2 runs (108 to 141 atoms): 67 to 70 s each on 16 vCPUs (AMD EPYC).", "rev-vdW-DF2 force constants of an adsorbate by finite differences in the DFT code, 6 runs (141 atoms): 1,135 to 5,257 s each on 16 vCPUs (AMD EPYC, Intel Xeon)."]}